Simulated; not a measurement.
{"formula": "SrNb2O6", "space_group": "P-31m", "property": "shifts of the vibrations at Γ with pressure", "method": {"name": "harmonic modes at Γ, from force constants by perturbation theory in r²SCAN, in cells with 2% less and more volume, with the shape and atoms relaxed", "program": "The DFT code, with our own scripts for the modes and their slopes", "known_error": "In our tests on 14 insulators without moments, half of 62 measured slopes, all under 10 cm⁻¹ per GPa, were met within 0.4, and nine in ten within 1.1."}, "notes": ["A Grüneisen parameter is −d ln ν/d ln V, and a slope is that times the frequency over the bulk modulus, both at zero pressure and 0 K.", "A line whose frequency is imaginary or zero is given no shift.", "In our tests, two codes' Grüneisen parameters differed by up to 0.15 for lines above 170 cm⁻¹, and mostly by up to 0.4 for those from 90 to 150, and none under 90 was compared. For a line near 90 cm⁻¹ that pressure softens fast, they were −5.9 and −4.4.", "Polar modes are taken at their transverse frequencies.", "A negative frequency is an imaginary one.", "The remaining notes are on the crystal's structure and ground state.", "In a wide-gap oxide of Ti, V, Nb, Ta, Mo or W, the gap in r²SCAN is typically 0 to 15% below the measured edge of absorption, by our tests."], "caution": "Some of these results are doubtful; see the notes after them.", "structure": {"cell": {"a": 5.314, "c": 5.299}, "sites": [["Sr", "1a", 0, 0, 0], ["Nb", "2d", "1/3", "2/3", 0.5], ["O", "6k", 0.3817, 0, 0.293]], "relaxed_in": "r²SCAN", "starting_structure": "a calculated one from the Alexandria database"}, "values": {"highest_mode_slope_cm-1_per_GPa": null, "highest_mode_gruneisen_parameter": null, "least_gruneisen_parameter_of_modes_from_50_cm-1": null, "modes": [{"frequency_cm-1": -104, "symmetry": "A2g", "allowed_in": "neither Raman nor infrared", "gruneisen_parameter": null, "slope_cm-1_per_GPa": null, "kinetic_energy_and_motion": "Nb 100%"}, {"frequency_cm-1": 125, "symmetry": "Eu", "allowed_in": "infrared", "gruneisen_parameter": null, "slope_cm-1_per_GPa": null, "kinetic_energy_and_motion": "Sr 76%"}, {"frequency_cm-1": 130, "symmetry": "A2u", "allowed_in": "infrared", "gruneisen_parameter": null, "slope_cm-1_per_GPa": null, "kinetic_energy_and_motion": "Sr 62%, O 32%"}, {"frequency_cm-1": 186, "symmetry": "Eg", "allowed_in": "Raman", "gruneisen_parameter": null, "slope_cm-1_per_GPa": null, "kinetic_energy_and_motion": "O 99%"}, {"frequency_cm-1": 238, "symmetry": "A2u", "allowed_in": "infrared", "gruneisen_parameter": null, "slope_cm-1_per_GPa": null, "kinetic_energy_and_motion": "O 74%"}, {"frequency_cm-1": 257, "symmetry": "Eu", "allowed_in": "infrared", "gruneisen_parameter": null, "slope_cm-1_per_GPa": null, "kinetic_energy_and_motion": "O 69%, Nb 31%"}, {"frequency_cm-1": 261, "symmetry": "A1g", "allowed_in": "Raman", "gruneisen_parameter": null, "slope_cm-1_per_GPa": null, "kinetic_energy_and_motion": "O 100%"}, {"frequency_cm-1": 325, "symmetry": "Eg", "allowed_in": "Raman", "gruneisen_parameter": null, "slope_cm-1_per_GPa": null, "kinetic_energy_and_motion": "Nb 91%"}, {"frequency_cm-1": 396, "symmetry": "Eu", "allowed_in": "infrared", "gruneisen_parameter": null, "slope_cm-1_per_GPa": null, "kinetic_energy_and_motion": "O 97%; stretches Nb–O"}, {"frequency_cm-1": 452, "symmetry": "A2g", "allowed_in": "neither Raman nor infrared", "gruneisen_parameter": null, "slope_cm-1_per_GPa": null, "kinetic_energy_and_motion": "O 100%; stretches Nb–O"}, {"frequency_cm-1": 496, "symmetry": "Eu", "allowed_in": "infrared", "gruneisen_parameter": null, "slope_cm-1_per_GPa": null, "kinetic_energy_and_motion": "O 98%; stretches Nb–O"}, {"frequency_cm-1": 500, "symmetry": "Eg", "allowed_in": "Raman", "gruneisen_parameter": null, "slope_cm-1_per_GPa": null, "kinetic_energy_and_motion": "O 99%; stretches Nb–O"}, {"frequency_cm-1": 566, "symmetry": "A2u", "allowed_in": "infrared", "gruneisen_parameter": null, "slope_cm-1_per_GPa": null, "kinetic_energy_and_motion": "O 68%, Nb 32%; stretches Nb–O"}, {"frequency_cm-1": 638, "symmetry": "Eg", "allowed_in": "Raman", "gruneisen_parameter": null, "slope_cm-1_per_GPa": null, "kinetic_energy_and_motion": "O 93%; stretches Nb–O"}, {"frequency_cm-1": 702, "symmetry": "A1g", "allowed_in": "Raman", "gruneisen_parameter": null, "slope_cm-1_per_GPa": null, "kinetic_energy_and_motion": "O 100%; stretches Nb–O"}, {"frequency_cm-1": 742, "symmetry": "A1u", "allowed_in": "neither Raman nor infrared", "gruneisen_parameter": null, "slope_cm-1_per_GPa": null, "kinetic_energy_and_motion": "O 100%; stretches Nb–O"}], "bulk_modulus_GPa": 87, "percent_change_of_axes_for_1_percent_of_volume": {"a": 0.13, "c": 0.74}}, "ground_state": {"method": "r²SCAN", "program": "dft", "energy_above_hull_meV_per_atom": 34, "magnetic_order": "none"}, "notes_on_the_results": {"notes": ["An imaginary frequency means that in r²SCAN the crystal would distort along that vibration. Moving the atoms along the vibration at 104i cm⁻¹ would lower the space group to P-3.", "No shift counts as a value, since the structure is unstable as calculated.", "Its harmonic spectrum, by frozen waves, has a mode of 104i cm⁻¹ at Γ, so the crystal may distort at 0 K, and all of this is for the undistorted structure.", "The remaining notes are on the crystal's structure and ground state.", "The crystal lies 34 meV per atom above another structure of this formula, a measured one (COD 1530911) in space group P2_1/c."]}, "run_times": {"this_property": ["r²SCAN relaxation in a fixed cell, 5 runs (9 atoms, 7×7×7 k-mesh): from 7 s (1 step) to 9 s (4 steps) on 16 vCPUs (AMD EPYC), summing to 39 s.", "r²SCAN DFPT Γ-point phonons with their ground state, 3 runs (9 atoms, 81 k-points): 17 to 19 s each on 16 vCPUs (Intel Xeon), summing to 54 s.", "Together these used 25 vCPU-minutes."]}}